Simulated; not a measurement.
{"formula": "PbBiOsO6", "space_group": "P-31c", "property": "magnetic ordering temperature, exchange couplings and magnons", "method": {"name": "r²SCAN linear response, with a classical Monte Carlo", "program": "The DFT code and UppASD 6.0.2"}, "notes": ["These values belong to the calculated collinear order, which may well not be the real one, and another order would have others.", "The spins are turned slightly, with all the electrons free to relax, and the energy is mapped on E = −Σ J e·e over pairs of unit vectors, so a positive J favours parallel spins.", "The Curie–Weiss temperature is much rougher than an ordering temperature, and can have the wrong sign where couplings compete.", "A coupling's neighbours are the number of such pairs that an atom of its first site has, on average.", "The values leave out spin–orbit coupling.", "The remaining notes are on the crystal's structure and ground state.", "Without a U, r²SCAN can turn an insulating oxide or halide with moments into a metal.", "The magnetic orders were compared without spin–orbit coupling, which is strong on Os, and can change which is lowest.", "r²SCAN can give a metal moments that are too large, or that the real one lacks, and can choose the wrong order."], "caution": "Some of these results are doubtful; see the notes after them.", "structure": {"cell": {"a": 5.637, "c": 9.791}, "sites": [["Pb", "2b", 0, 0, 0], ["Bi", "2c", "1/3", "2/3", 0.25], ["Os", "2d", "2/3", "1/3", 0.25], ["O", "12i", 0.0485, 0.3947, 0.6405]], "relaxed_in": "r²SCAN", "starting_structure": "a calculated one from the Alexandria database"}, "values": {"curie_temperature_K": 332, "mean_field_temperature_K": 444, "curie_weiss_temperature_K": 444, "model_keeps_the_order": true, "magnon_bandwidth_meV": 345, "spin_wave_stiffness_meV_Å2": 1100, "exchange_stiffness_pJ_per_m": 3.3, "mean_spins_with_what_they_induce_μB": {"Os": 1.0}, "chief_couplings": [{"pair": "Os–Os", "distance_Å": 5.64, "neighbours": 6, "J_meV": 16.1}, {"pair": "Os–Os", "distance_Å": 5.88, "neighbours": 6, "J_meV": 2.4}, {"pair": "Os–Os", "distance_Å": 8.14, "neighbours": 6, "J_meV": 1.3}, {"pair": "Os–Os", "distance_Å": 9.76, "neighbours": 6, "J_meV": -1.3}, {"pair": "Os–Os", "distance_Å": 9.91, "neighbours": 6, "J_meV": 0.49}, {"pair": "Os–Os", "distance_Å": 9.91, "neighbours": 6, "J_meV": -0.25}]}, "ground_state": {"method": "r²SCAN", "program": "dft", "energy_above_hull_meV_per_atom": 39, "magnetic_order": "ferromagnetic"}, "notes_on_the_results": {"notes": ["An oxide or a halide without a gap is often a false metal, whose couplings can be far from the real crystal's.", "In this calculation it is a metal.", "All of one atom's couplings add up to: Os +115 meV. The model fades them out between 12 and 24 Å, and each sum is of the faded ones, though the chief couplings are given whole.", "In the model this order is stable against every small turn, so no spiral, canting or other order lies lower.", "Moments this small change their size as they turn, which the model leaves out, so the temperatures may be wrong by a factor of two or more.", "The magnons are from linear spin-wave theory without anisotropy. Their stiffness is the geometric mean of three principal values that run from 550 to 1600 meV Å². The higher magnons would be broadened by the electrons' spin flips. The model holds these small moments at a fixed size, so its magnons may be far off.", "The response is on a k-mesh of 405 points, with a smearing of 0.1 eV.", "A metal's distant couplings converge slowly. In our test on 142 metals of up to 16 atoms, by the force theorem, a k-mesh 1.5 times as fine, with the couplings faded out by 36 Å, changed the mean-field temperature by a median 1%. It changed those stiffnesses and magnon speeds that we would give as values by a median 3%, and one in ten by over 14%, and it reversed the order's stability against small turns in 9 of the metals."]}, "run_times": {"this_property": ["r²SCAN single point (18 atoms, 60 k-points, spin-polarised, light settings): 9 s on 16 vCPUs (Intel Xeon).", "r²SCAN single point with exchange couplings (18 atoms, 405 k-points, spin-polarised): 9.9 min on 16 vCPUs (Intel Xeon).", "UppASD, classical Heisenberg Monte Carlo temperature scan with the model's ground state and spin waves (2 spins and 430 couplings per cell, supercells of some thousands of spins): 4.0 min on 2 vCPUs (AMD EPYC).", "Together these used 2.8 vCPU-hours."]}}